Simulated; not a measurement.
{"formula": "CoPt3", "space_group": "Pm-3m", "property": "the elastic constants, and the bulk, shear and Young's moduli", "method": {"name": "small strains, starting from the crystal as relaxed in r²SCAN+rVV10", "program": "our DFT code", "run_in": "r²SCAN+rVV10", "as_run": ["Our DFT code strained the relaxed crystal, in r²SCAN+rVV10."], "in_general": "The cell is strained slightly along each independent direction, its atoms are relaxed, and the elastic constants are read from the stresses, in the ground state's own method and magnetic order. The moduli are Hill's means for a dense polycrystal at 0 K. They say how a perfect crystal gives at first, and nothing of when it yields or breaks. Our DFT code, VASP or ABINIT gives the forces and stresses, and our own scripts fit the constants to them. Outside our DFT code they also relax the atoms, and they correct VASP's stress for its cutoff."}, "notes": ["Our DFT code strained the relaxed crystal, in r²SCAN+rVV10."], "values": {"bulk_modulus_in_GPa": 255, "shear_modulus_in_GPa": 102, "Young's_modulus_in_GPa": 270}, "structure": {"cell": {"a": 3.856}, "sites": [["Co", "1a", 0, 0, 0], ["Pt", "3c", 0, 0.5, 0.5]], "relaxed_in": "r²SCAN+rVV10", "starting_structure": "a measured one from the Crystallography Open Database"}, "notes_on_the_results": {"notes": ["Elastic constants in GPa (atoms relaxed under strains of about 2%): C₁₁ = 355, C₁₂ = 205, C₄₄ = 125.", "A polycrystal, by Hill's mean: bulk modulus 255 GPa, shear modulus 102 GPa, Young's modulus 270 GPa, Poisson's ratio 0.32."]}, "run_times": {"this_calculation": ["Our DFT code, r²SCAN+rVV10 relaxation in a fixed cell for the elastic constants, 3 runs (4 atoms, 19×19×19 k-mesh, spin-polarised, 1 step): 35 s to 2.0 min each on 16 vCPUs, summing to 4.2 min."]}}